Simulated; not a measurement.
{"formula": "Na2BaCd2Sn2", "space_group": "R-3m", "property": "Mössbauer parameters", "of": {"nucleus": "119Sn"}, "method": {"name": "r²SCAN", "program": "dft", "known_error": "In our tests its isomer shifts missed 27 measured ones by 0.12 mm/s on average, and its splittings were typically a quarter off, and too large for tin(II)."}, "notes": ["The parameters are for atoms at rest. Velocities are for the γ ray of 23.87 keV. The splitting has the sign of eQVzz, for the excited level's tabulated quadrupole moment Q of −132 mb (Stone, IAEA, INDC(NDS)-0833, 2021).", "The isomer shift is against CaSnO₃ or SnO₂, from the density at the nucleus by a straight line that is fitted to the measured shifts of 27 sites. How well it ranks similar crystals hasn't been tested.", "Spin–orbit coupling is left out, which can move the gradients at and beside Sn. In our tests it moved some heavy elements' by next to nothing, and Bi's in Bi₂Se₃ by over half."], "structure": {"cell": {"a": 4.963, "c": 29.575}, "sites": [["Na", "6c", 0, 0, 0.1387], ["Ba", "3a", 0, 0, 0], ["Cd", "6c", 0, 0, 0.4188], ["Sn", "6c", 0, 0, 0.2534]], "relaxed_in": "r²SCAN", "starting_structure": "a calculated one from the Alexandria database"}, "values": {"sites": {"Sn": {"isomer_shift_mm_per_s": 1.89, "quadrupole_splitting_mm_per_s": 0.52, "Vzz_1e21_V_per_m2": -6.26, "asymmetry": 0, "Vzz_axis": "along c"}}}, "ground_state": {"method": "r²SCAN", "program": "dft", "energy_above_hull_meV_per_atom": 0, "magnetic_order": "none"}, "notes_on_the_results": {"notes": ["By Löwdin's projections, Sn's valence shell holds 1.59 s and 3.87 p electrons, of which the p orbital along the axis of Vzz holds 1.36 electrons, and the two across it 1.25 each on average. These counts move charge from anions to cations, so they compare only between sites with like neighbours, and to about 0.03 electron. In our tests an imbalance of under 0.2 electron followed the gradient poorly. In a few test crystals an s electron was worth about +3.6 mm/s of shift, and a p electron −0.4."]}, "run_times": {"this_property": ["r²SCAN single point with electric field gradients, 2 runs (7 atoms): 8 s (1,323 k-points) and 22 s (2,646 k-points) on 16 vCPUs (Intel Xeon).", "r²SCAN single point (7 atoms, 400 k-points): 15 s on 4 vCPUs (Intel Xeon).", "Together these used 9.0 vCPU-minutes."]}}